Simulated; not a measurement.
{"formula": "MgO", "space_group": "Fm-3m", "property": "point defect", "of": {"defect": "La on Mg's site"}, "method": {"name": "DD-RSH-CAM supercell at one k-point, with the atoms relaxed from where r²SCAN left them after a search in PBEsol, and corrected for its size, with r²SCAN's changes of energy in a larger supercell of 160 atoms", "program": "VASP 6.6.1, with our DFT code for the band gap and the permittivities, and pydefect 0.10.1 for the correction", "known_error": "Seventeen donors' levels were 0.19 eV from measured ones on average, but the six deeper than 0.1 eV were 0.4 off and the worst 1.7; those tests had no larger supercell and no relaxation in the hybrid. This method failed a later check on impurities of many sorts, though it would have passed without the cases in Ge. It missed 6 of 24 measured levels, and we allowed at most a fifth. With each missed one put at a band edge, it was off by 19% of the gap on average, and a guess of mid-gap by 28%. That leaves out 82 more, which it hadn't settled or hadn't been run for. Of the 17 in hosts other than Ge it missed 3, and was off by 14%, against that guess's 25%."}, "notes": ["Charges from +1 to −1 were calculated, in a supercell of 78 atoms whose images lie 9.9 Å apart. There, at one mean-value k-point, away from Γ, VASP relaxed nine defect structures with PBEsol, and then, with r²SCAN, the best at each charge that the defect held. A relaxation stops, often at its first step in the second functional, once it is predicted to gain under 4 meV more in the first or 8 meV in the second, and that gain is counted. One that runs out of steps may have up to 50 meV left. The size correction (after Kumagai and Oba) uses a static permittivity of 9.8.", "Only the nearest neighbours are listed, so longer bonds may be left out.", "In our tests on nine oxides of Zn, Cd or main-group metals, DD-RSH-CAM's gap was always wider than the measured one, by 0.7 eV on average. So this gap may be too wide, and levels may lie nearer one edge or both than is given.", "The remaining notes are on the crystal's structure and ground state.", "The gap in r²SCAN is typically 20 to 30% too narrow, by our tests."], "caution": "Some of these results are doubtful; see the notes after them.", "values": {"host_band_gap_eV": 8.57, "stable_charges": null, "transition_levels": [{"charges": "+1/0", "above_valence_band_eV": null, "below_conduction_band_eV": null}]}, "structure": {"cell": {"a": 4.204}, "sites": [["Mg", "4a", 0, 0, 0], ["O", "4b", 0.5, 0.5, 0.5]], "relaxed_in": "r²SCAN", "starting_structure": "a measured one from the Crystallography Open Database"}, "ground_state": {"method": "r²SCAN", "program": "our DFT code", "energy_above_hull_meV_per_atom": 0, "magnetic_order": "none"}, "notes_on_the_results": {"notes": ["VASP then relaxed the perfect cell and two of the defect's structures in DD-RSH-CAM, on the same lattice. The perfect cell's atoms hardly moved. The valence-band top is the perfect cell's highest level, moved by r²SCAN's step from its k-point to the true top, and the gap of 8.6 eV is DD-RSH-CAM's by our DFT code. DD-RSH-CAM's share of exact exchange falls from 100% at short range to 33% at long range, which is the inverse of the crystal's electronic permittivity, and is half way between at 0.3 Å.", "The study in r²SCAN has these doubts. At a charge of 0 the electron settles on La, whose empty 4f levels r²SCAN puts too low, so that charge's energy and levels aren't settled. The hybrid started only from its structures, so a level beside a charge of 0 isn't settled here either.", "With r²SCAN, VASP also relaxed the states that are stable or nearly so in a larger supercell, of 160 atoms whose images lie 12.6 Å apart, and corrected them likewise. That changed their energies by −0.09 eV at +1 and −0.08 eV at 0. DD-RSH-CAM wasn't run in that cell, and its energies at those charges are given the same changes.", "As the Fermi level rises through the gap, the defect's charge seems to go from +1 to 0. (+1/0) isn't settled, and came out 8.18 eV above the valence-band top and 0.39 eV below the conduction-band bottom. No negative state was found to be stable in the gap (but no starting structure put a second electron into the first one's distortion).", "Counting from the valence-band top, the study from r²SCAN's energies, in HSE06's gap of 6.5 eV, has (+1/0) at 6.02 eV. That puts (+1/0) 0.52 eV below HSE06's conduction-band bottom. That study's energy at a charge of 0 isn't plain r²SCAN's, whose self-interaction tends to spread a carrier. The trapped electron's energy is taken from its orbital, as calculated in the same structure without that carrier. Not all of that study's levels are settled.", "At a charge of +1, it has 6 O at 2.28 Å, where Mg had 6 O at 2.10 Å. At a charge of 0, with one unpaired electron and 57% of the atoms' spin on one La, it has 6 O at 2.32 to 2.34 Å, where Mg had 6 O at 2.10 Å.", "The defect's own relaxation in DD-RSH-CAM gained 0.03 eV at +1 and 0.02 eV at 0. With self-interaction taken out, the study in r²SCAN traps an electron 0.52 eV from the conduction-band bottom, at a charge of 0. Methods can differ by half an eV or more on such a carrier, even on one structure.", "The following capture's numbers are only for information, and aren't settled, since its level isn't. At a charge of 0 the defect can capture a hole from the valence-band top, which frees 8.18 eV. The atoms then move, by 1.6 amu^½ Å in mass-weighted distance, and give 1.43 eV to phonons, so the emission peaks at 6.75 eV. Of that relaxation, 0.51 eV is the correction for the cell's size, mostly for the ions' polarisation beyond it. The motion and its forces are only those within the cell. By the forces that set off that motion, the phonons' mean energy is 73 meV, and so the Huang–Rhys factor is 20. That makes the band 0.76 eV wide at half its height in the cold, and 0.81 eV at 300 K. The two states' parabolas cross 7.9 eV up, which is the classical barrier to capture without light. Any error in DD-RSH-CAM's gap passes into these energies.", "Where La has a partly filled d or f shell, its levels are less sure, since its starting structures and spins come from semilocal functionals, and a hybrid too can misplace such a shell. At a charge of −1 the extra electrons spread widely from each of the search's usual starting structures that settled in PBEsol, whose conduction band lies too low. So three distorted starting structures were relaxed again at a k-point where that band lies 1.20 eV higher. None gave a settled structure with those electrons localised in the gap. A DX centre isn't ruled out.", "This defect has settled charges or levels only in r²SCAN, so no other functional confirms them.", "Across a series of dopants on Mg's site in this crystal, r²SCAN and HSE06 mostly agree on the trend of the levels that both give as values. Among 6 dopants, 26 pairs of those levels have the same charges and lie at least 5% of the gap apart in some functional, and both put 25 of these pairs in the same order. That leaves out any level that one of them doesn't settle, on which they may agree less. On whether a dopant can turn positive, negative, both or neither anywhere in the gap, they agree for 7 of the 9 whose stable charges both give. DD-RSH-CAM has too few of those levels to be compared.", "The remaining notes are on the crystal's structure and ground state.", "Learned potentials relaxed some other structures of this formula and put them higher, and DFT didn't calculate them, so one may still be lower."]}, "run_times": {"this_property": ["Our DFT code, r²SCAN DFPT permittivity and Born charges with their ground state (2 atoms, 8×8×8 k-mesh, further k-points of its own for the field's response): 7 s on 4 vCPUs (Intel Xeon).", "Our DFT code, RPA@r²SCAN dielectric matrix at one q-point with its ground state (2 atoms, 3×3×3 k-mesh, 167 empty bands, 150 eV screening cutoff): 1 s on 4 vCPUs (Intel Xeon).", "Our DFT code, DD-RSH-CAM single point (2 atoms, 7×7×7 k-mesh): 2 s on 16 vCPUs (Intel Xeon).", "Our DFT code, r²SCAN single point (2 atoms, 8×8×8 k-mesh): 4 s on 4 vCPUs (Intel Xeon).", "Our DFT code, HSE06 single point (2 atoms, 7×7×7 k-mesh): 2 s on 16 vCPUs (Intel Xeon).", "Our DFT code, r²SCAN single point with band energies (2 atoms, 10×10×10 k-mesh, bands at 4 k-points): 6 s on 4 vCPUs (Intel Xeon).", "Our DFT code, r²SCAN DFPT Γ-point phonons, permittivity and Born charges with their ground state (2 atoms, 8×8×8 k-mesh, further k-points of its own for the field's response): 7 s on 4 vCPUs (Intel Xeon).", "pydefect, finite-size charge corrections, 19 runs: 2 to 4 s each on 4 vCPUs (AMD EPYC), summing to 49 s.", "Its runs, timed or not, include those on the perfect crystal, and the semilocal search for the defect's structures."]}}